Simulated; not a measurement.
{"formula": "AgAu6Ga", "space_group": "Amm2", "property": "optical response and colour of a metal", "method": {"name": "r²SCAN", "program": "dft", "known_error": "In our tests on 21 metals, its reflectance near 633 nm missed the measured one by 4 percentage points in the median, but by 19 to 28 in copper, TiN and AuAl₂, and in an earlier test by 38 in VN."}, "notes": ["The spectrum is that of independent particles, without local fields or spin–orbit coupling. The free electrons' damping isn't calculated, but taken as 0.1 eV. The transitions between bands are smeared by 0.1 eV, and their lifetimes, which would smooth peaks and dips, are left out.", "A reflectance is a flat surface's at normal incidence, and the colour is that of its mirror reflection in daylight. They and ε are means over polarisations. The film is free-standing and has that mean ε, and the sunlight is AM1.5G. The sphere is far smaller than the wavelength, and a value for a range is a mean over photon energy.", "r²SCAN puts the filled d bands of Au too high, so any transitions from them begin too low, in a true metal by some tenths of an eV.", "The lowest plasmon is taken as the first energy at which ε₁ rises through zero with an ε₂ under 2, or under 5 if that zero is sharp."], "values": {"unscreened_plasma_energy_of_free_electrons_eV": 6.7, "least_unscreened_plasma_energy_over_polarisations_eV": 6.06, "polarisation_of_plasmon_and_onset": "along a", "lowest_plasmon_eV": null, "interband_onset_eV": null, "reflectance_percent": {"450 nm": 56, "550 nm": 73, "633 nm": 80, "650 nm": 81}, "permittivity_at_633_nm": {"ε1": -16, "ε2": 9.0}, "interband_ε2": {"0.5 eV": 93, "0.75 eV": 68, "1 eV": 54, "1.25 eV": 27, "1.5 eV": 15, "2 eV": 8.2, "3 eV": 7.0, "5 eV": 4.8}, "plasmonic_quality_−ε1/ε2_at_633_nm": 1.8, "colour_CIELAB": {"L*": 88, "a*": 1, "b*": 14, "C*": 14}, "sunlight_absorbed_by_an_opaque_piece_percent": 22, "daylight_through_a_10_nm_film_percent": 39, "width_of_hyperbolic_range_eV": 0.0, "absorption_of_a_small_sphere_in_water_um2_per_um3": {"400 to 700 nm": 26, "700 to 1350 nm": 1.9}, "mean_interband_ε2_from_800_to_2500_nm": 48}, "structure": {"cell": {"a": 4.745, "b": 5.869, "c": 9.94}, "sites": [["Ag", "2a", 0, 0, 0], ["Au", "2b", 0.5, 0, 0.1689], ["Au", "2b", 0.5, 0, 0.6689], ["Au", "4d", 0, 0.2501, 0.2501], ["Au", "4e", 0.5, 0.2474, 0.4212], ["Ga", "2a", 0, 0, 0.4985]], "relaxed_in": "r²SCAN", "starting_structure": "a calculated one from the Alexandria database"}, "ground_state": {"method": "r²SCAN", "program": "dft", "energy_above_hull_meV_per_atom": 49, "magnetic_order": "none"}, "notes_on_the_results": {"notes": ["The free electrons' plasma energy is 6.70 eV (7.5 along a, 6.1 along b and 6.4 along c). The plasmon is given for light polarised along a, where the crystal conducts best. That polarisation's ε₁ first rises through zero at 5.75 eV, but with an ε₂ of 4.2 that is too damped to count as a plasmon. With such a loss a zero counts only if its width is under a fifth of its energy, and this one's width is more than that energy. That polarisation has no plasmon up to 23 eV.", "For light polarised along a, the ε₂ of the transitions between bands is already over 1 at 0.3 eV, the lowest energy that is looked at, so no onset is given.", "The absorption of a small sphere of it in water has no strong, clear peak between 0.5 and 5 eV, but rises to 81 μm² per μm³ by 5 eV. The sphere's plasmon needs ε₁ near −3.5 and a small ε₂.", "From 5.44 eV to 5.75 eV, ε₁ is negative for one polarisation and positive for another. But to count as hyperbolic it has to be larger in size than ε₂ in both, and no such range is 0.05 eV wide. Within that stretch it comes nearest at 5.65 eV, where ε is −0.11 + 4.3i along a, 0.12 + 4.5i along b and 0.11 + 4.8i along c."]}, "run_times": {"this_property": ["r²SCAN single point with independent-particle optics (8 atoms, 504 k-points, 252-point k-mesh for the optics, 117 bands, k·p interpolation between the k-points): 77 s on 4 vCPUs (AMD EPYC)."]}}